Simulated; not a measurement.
{"formula": "Sc4PdPt2Zn", "space_group": "R-3m", "property": "plasma frequency and Fermi velocity", "method": {"name": "r²SCAN", "program": "The DFT code and BoltzTraP2 26.3.1", "known_error": "In our tests on 28 metals, its plasma frequencies missed the measured ones by 13% in the median and were mostly too high, most of all in the magnets Fe and FeSn, at 1.7 and 2.6 times the measured."}, "notes": ["BoltzTraP2 interpolated the bands from 2891 irreducible k-points. The sums over the Fermi surface are at 300 K, without spin–orbit coupling. The plasma frequency is Drude's, unscreened. All electrons are taken to have one mean free path λ, which isn't calculated. Correlations that make electrons heavier are left out."], "values": {"plasma_frequency_eV": 4.78, "rms_fermi_velocity_1e5_m_per_s": 5.14, "resistivity_times_mean_free_path_1e-16_ohm_m2": 11.7, "lowest_plasma_frequency_eV": 4.5, "highest_plasma_frequency_eV": 4.92, "resistivity_times_mean_free_path_along_best_axis_1e-16_ohm_m2": 11.1, "resistivity_times_mean_free_path_along_worst_axis_1e-16_ohm_m2": 12.8}, "structure": {"cell": {"a": 4.657, "c": 22.803}, "sites": [["Sc", "6c", 0, 0, 0.124], ["Sc", "6c", 0, 0, 0.374], ["Pd", "3a", 0, 0, 0], ["Pt", "6c", 0, 0, 0.2486], ["Zn", "3b", 0, 0, 0.5]], "relaxed_in": "r²SCAN", "starting_structure": "a calculated one from the Alexandria database"}, "ground_state": {"method": "r²SCAN", "program": "dft", "energy_above_hull_meV_per_atom": 3, "magnetic_order": "none"}, "notes_on_the_results": {"notes": ["The plasma frequency is 4.92 eV in the ab plane and 4.50 along c, with a root mean square of 4.78. On their own k-mesh, these sums have 0.59 states per eV and atom at the Fermi level.", "The resistivity times λ is 11.1 × 10⁻¹⁶ Ω m² in the ab plane and 12.8 along c, with a harmonic mean of 11.7."]}, "run_times": {"this_property": ["r²SCAN single point with band energies, 2 runs (8 atoms, 338 k-points): 16 s (bands at 58 k-points) and 21 s (bands at 144 k-points) on 4 vCPUs (AMD EPYC).", "r²SCAN single point with band energies, 8 runs (8 atoms, 338 k-points): from 11 s (bands at 320 k-points) to 33 s (bands at 1,445 k-points) on 16 vCPUs (AMD EPYC), summing to 2.6 min.", "BoltzTraP2, band interpolation and Boltzmann transport, 5 runs (8 atoms, 5 bands): from 6 s (58 irreducible k-points) to 75 s (2,891 irreducible k-points) on 4 vCPUs, summing to 1.8 min.", "Together these used 52 vCPU-minutes."]}}